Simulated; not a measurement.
{"formula": "La2Zr3Zn2", "space_group": "R3m", "property": "relaxed structure and formation energy", "method": {"name": "r²SCAN", "program": "dft", "known_error": "On alloys and other crystals with few anions or none in our tests, it missed measured formation enthalpies by 0.05 eV per atom and volumes by 1.5% on average. Its competing phases and elements may have used any of our builds. Put on one zero, their energies agreed within 0.13 meV per atom in nine of ten, but about one magnetic run in fifty ended in another state."}, "notes": ["A learned potential took the relaxation's first steps, and DFT finished it. No distortion of lower symmetry was looked for, except any that an order of spins or orbitals brings, so the crystal may be unstable against one.", "The hull is built from a list of measured and predicted phases of these elements, in the same method. Most of those were relaxed by a learned potential and then loosely by DFT, which in a few left the potential's cell as it was.", "In our tests the cohesive energies of 22 transition metals missed by 0.4 eV per atom on average, and a compound carries its elements' errors in proportion.", "The states at the Fermi level are averaged over about 0.1 eV.", "A label such as La1 counts that element's sites, in the structure's order.", "Our list of phases has no other structure of this formula, so none was compared."], "values": {"formation_energy_eV_per_atom": -0.097, "energy_above_hull_meV_per_atom": 98, "cohesive_energy_eV_per_atom": 4.08, "band_gap_eV": 0.0, "states_at_fermi_level_per_eV_per_atom": 0.64, "unenhanced_sommerfeld_coefficient_mJ_per_K2_per_mol_of_atoms": 1.5, "density_g_per_cm3": 6.53, "volume_Å3_per_atom": 24.79, "magnetic_order": "none", "dimensions_of_bonding": 3, "is_polar": true, "nearest_neighbours_Å": {"Zr–Zn": 2.69, "Zr–Zr": 2.97, "La–Zn": 3.07}, "neighbours": {"La1": "6 Zn (3 at 3.07 and 3 at 3.18 Å), 4 Zr (1 at 3.36 and 3 at 3.54 Å) and 3 La at 3.80 Å", "La2": "4 Zn (1 at 3.13 and 3 at 3.22 Å), 7 Zr (1 at 3.28, 3 at 3.45 and 3 at 3.49 Å) and 3 La at 3.80 Å", "Zr1": "1 Zn at 2.69 Å, 6 Zr (3 at 2.97 and 3 at 3.35 Å) and 3 La at 3.45 Å", "Zr2": "4 Zn (1 at 3.04 and 3 at 3.19 Å), 4 La (1 at 3.28 and 3 at 3.54 Å) and 6 Zr (3 at 3.30 and 3 at 3.35 Å)", "Zr3": "6 Zr (3 at 2.97 and 3 at 3.30 Å), 1 Zn at 3.08 Å and 4 La (1 at 3.36 and 3 at 3.49 Å)", "Zn1": "4 Zr (1 at 2.69 and 3 at 3.19 Å) and 4 La (3 at 3.07 and 1 at 3.13 Å)", "Zn2": "2 Zr at 3.04 and 3.08 Å and 6 La (3 at 3.18 and 3 at 3.22 Å)"}, "shortest_distances_of_other_pairs_Å": {"Zn–Zn": 3.52}, "lowest_mixture_of_other_formulas": [{"formula": "La2Zn", "space_group": "I4/mmm", "share_of_atoms": 0.429, "formation_energy_eV_per_atom": -0.242, "structure_is_by_analogy": true}, {"formula": "ZrZn", "space_group": "Pm-3m", "share_of_atoms": 0.286, "formation_energy_eV_per_atom": -0.322, "structure_is_from": "the Materials Project"}, {"formula": "Zr", "share_of_atoms": 0.286}], "energy_above_that_mixture_meV_per_atom": 98}, "structure": {"cell": {"a": 5.148, "c": 22.682}, "sites": [["La", "3a", 0, 0, 0], ["La", "3a", 0, 0, 0.4375], ["Zr", "3a", 0, 0, 0.181], ["Zr", "3a", 0, 0, 0.582], ["Zr", "3a", 0, 0, 0.8518], ["Zn", "3a", 0, 0, 0.2994], ["Zn", "3a", 0, 0, 0.7162]], "relaxed_in": "r²SCAN", "before_relaxation": {"source": "a calculated one from the Open Quantum Materials Database", "space_group": "R3m", "cell": {"a": 5.147, "c": 22.584}, "sites": [["La", "3a", 0, 0, 0], ["La", "3a", 0, 0, 0.437], ["Zr", "3a", 0, 0, 0.1795], ["Zr", "3a", 0, 0, 0.5822], ["Zr", "3a", 0, 0, 0.8523], ["Zn", "3a", 0, 0, 0.2988], ["Zn", "3a", 0, 0, 0.7167]]}}, "notes_on_the_results": {"notes": ["The formation energy is relative to double hcp La, ω-Zr (lower in r²SCAN than its usual form) and hcp Zn.", "No lower state came from starting with parallel or opposed spins."]}, "run_times": {"relaxation_and_ground_state": ["The learned potential PET-MAD, first guess at the structure, which DFT may not use (7 atoms): 13 s on 4 vCPUs (Intel Xeon).", "r²SCAN single point, 8 runs: from 9 s (7 atoms, 196 k-points, light settings) to 55 s (14 atoms, 98 k-points, spin-polarised, light settings) on 4 vCPUs (AMD EPYC), summing to 3.1 min.", "r²SCAN single point, 2 runs (14 atoms, 128 k-points, spin-polarised, light settings): 19 to 25 s each on 16 vCPUs (AMD EPYC).", "r²SCAN relaxation (7 atoms, 256 k-points, 6 steps): 29 s on 4 vCPUs (AMD EPYC).", "r²SCAN single point with band energies (7 atoms, 256 k-points, bands at 150 k-points): 33 s on 4 vCPUs (AMD EPYC).", "Together these used 29 vCPU-minutes."]}}